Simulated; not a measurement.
{"formula": "Y2MgRu2", "space_group": "Immm", "property": "Mössbauer parameters", "of": {"nucleus": "99Ru"}, "method": {"name": "r²SCAN", "program": "dft", "known_error": "In our tests its isomer shifts missed 11 measured ones by 0.06 mm/s on average, of a range of 1.9."}, "notes": ["The parameters are for atoms at rest. Velocities are for the γ ray of 89.4 keV. The coupling is eQVzz, for the excited level's tabulated quadrupole moment Q of +231 mb (Stone, IAEA, INDC(NDS)-0833, 2021).", "The hyperfine field rests on the calculated magnetic order, leaves out its orbital and dipolar parts, which can be as large, and isn't given as a value. In our tests on two oxides, with parallel spins, it was 0.9 and 2.9 times the measured one.", "The isomer shift is against Ru metal, from the density at the nucleus by a straight line that is fitted to the measured shifts of 11 sites. Four of those are complex ions, which we calculated in salts of our own choice. We haven't compared this nucleus's calculated couplings with measured ones.", "The gradients are those of the magnetic state, whose order, uneven filling of the orbitals or slight distortion can give a site a gradient or an asymmetry that the structure's symmetry forbids."], "caution": "The crystal's structure or ground state is in some doubt; see the notes after the results.", "values": {"sites": {"Ru": {"isomer_shift_mm_per_s": 0.14, "quadrupole_coupling_mm_per_s": 0.2, "Vzz_1e21_V_per_m2": 2.52, "asymmetry": 0.52, "Vzz_axis": "along c", "contact_hyperfine_field_T": null}}}, "structure": {"cell": {"a": 4.411, "b": 5.725, "c": 8.354}, "sites": [["Y", "4i", 0, 0, 0.2944], ["Mg", "2b", 0, 0.5, 0.5], ["Ru", "4g", 0, 0.2858, 0]], "relaxed_in": "r²SCAN", "starting_structure": "a calculated one from the Alexandria database"}, "ground_state": {"method": "r²SCAN", "program": "dft", "energy_above_hull_meV_per_atom": 20, "magnetic_order": "antiferromagnetic", "kind_of_order_is_decided_in_this_method": false}, "notes_on_the_results": {"notes": ["At Ru the calculation gives a contact hyperfine field of size 2.9 T.", "By Löwdin's projections, Ru's d orbitals hold 7.64 electrons, and dxy + dx²−y² − (dxz + dyz)/2 − dz² is −0.17, with z along the axis of Vzz. These counts move charge from anions to cations, so they compare only between sites with like neighbours, and to about 0.03 electron. A positive imbalance makes Vzz more positive, but uneven p orbitals, which aren't counted, often outweigh it.", "The remaining notes are on the crystal's structure and ground state.", "The magnetic order is undecided, since the lowest states are too close to rank with confidence. DFT often gives a metal weak moments that the real one lacks, so this one's may not be real.", "The ground state leaves out spin–orbit coupling, which is strong on Ru, and can change or remove the moments, and with them the order and any gap."]}, "run_times": {"this_property": ["r²SCAN single point with electric field gradients, 2 runs (10 atoms, spin-polarised): 1.8 min (960 k-points) and 2.0 min (2,025 k-points) on 16 vCPUs (AMD EPYC).", "r²SCAN single point (10 atoms, 504 k-points, spin-polarised): 59 s on 16 vCPUs (AMD EPYC).", "Together these used 77 vCPU-minutes."]}}